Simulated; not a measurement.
{"formula": "BaYCu10", "space_group": "Pmmm", "property": "electric field gradients and quadrupole couplings", "method": {"name": "r²SCAN", "program": "dft", "known_error": "In our tests on 74 crystals, 83 quadrupole couplings of various elements lay typically 10% from the measured ones, and within 25% four times in five, though small ones can be far off."}, "notes": ["The gradients are for atoms at rest. Vzz is the tensor's principal value of largest size. A coupling is the size of eQVzz/h, for the isotope's tabulated quadrupole moment Q (Stone, IAEA, INDC(NDS)-0833, 2021). A site's number counts its element's sites in the structure's order."], "caution": "Some of these results are doubtful; see the notes after them.", "values": {"sites": {"Ba": {"Vzz_1e21_V_per_m2": 13.8, "asymmetry": 0.03, "isotope": "137Ba", "quadrupole_coupling_size_MHz": 79.0, "highest_NQR_line_MHz": 39.5}, "Y": {"Vzz_1e21_V_per_m2": 6.13, "asymmetry": 0.4}, "Cu1": {"Vzz_1e21_V_per_m2": 3.55, "asymmetry": 0.63, "Vzz_axis": "along b", "isotope": "63Cu", "quadrupole_coupling_size_MHz": 18.9, "highest_NQR_line_MHz": 10.1}, "Cu2": {"Vzz_1e21_V_per_m2": 7.04, "asymmetry": 0.55, "Vzz_axis": "along b", "isotope": "63Cu", "quadrupole_coupling_size_MHz": 37.4, "highest_NQR_line_MHz": 19.6}, "Cu3": {"Vzz_1e21_V_per_m2": -3.05, "asymmetry": 0.53, "Vzz_axis": "along a", "isotope": "63Cu", "quadrupole_coupling_size_MHz": 16.2, "highest_NQR_line_MHz": 8.47}, "Cu4": {"Vzz_1e21_V_per_m2": -3.37, "asymmetry": 0.03, "Vzz_axis": "along a", "isotope": "63Cu", "quadrupole_coupling_size_MHz": 17.9, "highest_NQR_line_MHz": 8.97}, "Cu5": {"Vzz_1e21_V_per_m2": 5.39, "asymmetry": 0.42, "Vzz_axis": "at 60° to its shortest bond (to Cu)", "isotope": "63Cu", "quadrupole_coupling_size_MHz": 28.7, "highest_NQR_line_MHz": 14.7}}}, "structure": {"cell": {"a": 4.005, "b": 5.175, "c": 9.019}, "sites": [["Ba", "1a", 0, 0, 0], ["Y", "1g", 0, 0.5, 0.5], ["Cu", "1d", 0.5, 0, 0.5], ["Cu", "1f", 0.5, 0.5, 0], ["Cu", "2q", 0, 0, 0.3432], ["Cu", "2r", 0, 0.5, 0.1808], ["Cu", "4v", 0.5, 0.2603, 0.2673]], "relaxed_in": "r²SCAN", "starting_structure": "a calculated one from the Alexandria database"}, "ground_state": {"method": "r²SCAN", "program": "dft", "energy_above_hull_meV_per_atom": 35, "magnetic_order": "none"}, "notes_on_the_results": {"notes": ["By Löwdin's projections, Cu1's d orbitals hold 9.76 electrons, and dxy + dx²−y² − (dxz + dyz)/2 − dz² is −0.01, with z along the axis of Vzz; Cu2's d orbitals hold 9.79 electrons, and dxy + dx²−y² − (dxz + dyz)/2 − dz² is −0.01, with z along the axis of Vzz; Cu5's d orbitals hold 9.77 electrons, and dxy + dx²−y² − (dxz + dyz)/2 − dz² is −0.01, with z along the axis of Vzz. These counts move charge from anions to cations, so they compare only between sites with like neighbours, and to about 0.03 electron. A positive imbalance makes Vzz more positive, but uneven p orbitals, which aren't counted, often outweigh it.", "At Ba and Y, a coarser mesh of k-points may change the gradient by up to a quarter, or by 0.04 × 10²¹ V/m² where it is small."]}, "run_times": {"this_property": ["r²SCAN single point with electric field gradients (12 atoms, 990 k-points): 41 s on 16 vCPUs (Intel Xeon).", "r²SCAN single point with electric field gradients (12 atoms, 448 k-points): 1.7 min on 4 vCPUs (Intel Xeon).", "r²SCAN single point (12 atoms, 448 k-points): 2.0 min on 4 vCPUs (Intel Xeon).", "Together these used 26 vCPU-minutes."]}}